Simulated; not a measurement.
{"formula": "CaMgB14", "space_group": "Imma", "property": "effective masses", "method": {"name": "r²SCAN without spin–orbit coupling or phonons, as the bare bands' conductivity masses, averaged over each edge's carriers at 300 K", "program": "The DFT code and BoltzTraP2 26.3.1", "known_error": "In our tests against HSE06 with spin–orbit coupling, r²SCAN's mean masses were 8% off for the electrons of 12 semiconductors and 13% off for the holes of nine, which were mostly too light."}, "notes": ["A carrier's mass is the harmonic mean over directions.", "The distance to the next band is the least at one k-point, among the states within 0.1 eV of the edge.", "Coordinates of k are in the reciprocal axes of the conventional cell.", "The remaining notes are on the crystal's structure and ground state.", "The gap in r²SCAN is typically 20 to 30% too narrow, by our tests."], "structure": {"cell": {"a": 5.929, "b": 10.632, "c": 8.256}, "sites": [["Ca", "4e", 0, 0.25, 0.6395], ["Mg", "4c", 0.25, 0.25, 0.25], ["B", "8h", 0, 0.0829, 0.1716], ["B", "8h", 0, 0.1374, 0.3763], ["B", "8h", 0, 0.1654, 0.973], ["B", "16j", 0.158, 0.0599, 0.8392], ["B", "16j", 0.2482, 0.0772, 0.0455]], "relaxed_in": "r²SCAN", "starting_structure": "a calculated one from the Alexandria database"}, "values": {"electron_mass_mₑ": 0.34, "electron_masses_by_direction_mₑ": {"along b": 0.29, "along c": 0.32, "along a": 0.45}, "electron_density_of_states_mass_mₑ": 0.55, "effective_density_of_conduction_states_at_300_K_per_cm3": 1e+19, "conduction_bottom_at": "zone-boundary point k = (0.5, 0, 0.5)", "distance_to_the_next_conduction_band_eV": 1.31, "hole_mass_mₑ": 1.1, "hole_masses_by_direction_mₑ": {"along c": 0.82, "along b": 1.0, "along a": 2.4}, "hole_density_of_states_mass_mₑ": 3.0, "effective_density_of_valence_states_at_300_K_per_cm3": 1.3e+20, "valence_top_at": "near k = (0.13, 0.5, 0.5)", "distance_to_the_next_valence_band_eV": 0.11}, "ground_state": {"method": "r²SCAN", "program": "dft", "energy_above_hull_meV_per_atom": 22, "magnetic_order": "none"}, "run_times": {"this_property": ["r²SCAN single point with band energies, 6 runs (32 atoms, 45 k-points): from 9 s (bands at 48 k-points) to 31 s (bands at 320 k-points) on 16 vCPUs (AMD EPYC), summing to 2.0 min.", "r²SCAN single point with band energies (32 atoms, 45 k-points, bands at 1 k-point): 11 s on 4 vCPUs (AMD EPYC).", "BoltzTraP2, band interpolation and Boltzmann transport (32 atoms, 4 bands, 591 irreducible k-points): 27 s on 4 vCPUs (AMD EPYC).", "Together these used 34 vCPU-minutes."]}}